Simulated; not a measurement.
{"formula": "ZrTi3", "space_group": "Pmmn", "property": "magnetic ground state among collinear orders", "method": {"name": "r²SCAN", "program": "dft", "known_error": "On metals with no moment on V to Ni or in an f shell in our tests, it told rightly whether a magnet has a net moment or is an antiferromagnet in 4 of 7, gave moments to 7 of 18 that have no magnetic order, and made weak magnets' moments several times too large. Its competing phases and elements may have used any of our builds. Put on one zero, their energies agreed within 0.13 meV per atom in nine of ten, but about one magnetic run in fifty ended in another state."}, "values": {"magnetic_order": "none", "kind_of_order_is_decided_in_this_method": true, "net_moment_μB_per_formula_unit": 0.0}, "structure": {"origin_choice": 2, "cell": {"a": 4.757, "b": 6.034, "c": 5.255}, "sites": [["Zr", "2a", 0.25, 0.25, 0.1554], ["Ti", "2b", 0.25, 0.75, 0.1892], ["Ti", "4e", 0.25, 0.004, 0.659]], "relaxed_in": "r²SCAN", "starting_structure": "a calculated one from the Open Quantum Materials Database"}, "ground_state": {"method": "r²SCAN", "program": "dft", "energy_above_hull_meV_per_atom": 46}, "notes_on_the_results": {"notes": ["No lower state came from starting with parallel or opposed spins."]}}